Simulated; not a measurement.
{"material": "amorphous Si₂₅Ge₂₂Te₅₃", "nominal_atomic_percent": {"Ge": 22.0, "Si": 25.0, "Te": 53.0}, "how_its_cells_were_made": "A learned potential (a NEP) cooled 6 melts of about 100 atoms (starting temperature 1200 K) at 0.7 K/ps, under 0.3 GPa, and another, PET-MAD, annealed them. VASP, in r²SCAN+rVV10 without spin, then relaxed each glass's atoms and volume at 0 K. The melts were cooled under a load, which was chosen to bring six trial glasses near their measured densities. So fast a quench leaves more disorder than a real glass has, and the composition may really crystallise or unmix.", "cell": "Number 1 of 6. One cell's values scatter about the glass's.", "atoms_in_the_cell": {"Ge": 22, "Si": 25, "Te": 53}, "structure": {"method": "A learned potential's quench, last relaxed in r²SCAN+rVV10 by our DFT code.", "cubic_cell_side_angstrom": 14.796, "positions_angstrom": {"Ge": [[4.1, 13.01, 2.41], [11.31, 4.6, 5.72], [11.65, 4.3, 9.77], [7.18, 2.91, 5.87], [6.48, 13.88, 5.1], [14.71, 10.72, 12.33], [1.84, 12.52, 3.6], [10.64, 0.15, 6.21], [0.99, 14.62, 2.64], [10.28, 14.09, 8.63], [1.93, 8.66, 14.09], [13.19, 8.32, 1.25], [6.65, 11.53, 1.03], [3.73, 12.58, 12.75], [9.61, 13.35, 14.52], [13.93, 6.59, 8.05], [9.18, 4.02, 6.98], [8.04, 14.66, 3.38], [11.1, 11.42, 10.86], [11.29, 9.55, 0.12], [1.33, 4.59, 13.59], [9.9, 7.85, 13.74]], "Si": [[6.2, 5.28, 9.19], [10.35, 6.34, 9.49], [0.18, 7.43, 5.95], [14.3, 5.62, 12.3], [14.01, 12.72, 9.05], [0.67, 10.42, 3.58], [8.36, 5.82, 8.35], [0.83, 14.74, 6.48], [4.83, 5.61, 7.3], [5.95, 4.95, 5.34], [10.7, 3.98, 13.55], [13.51, 1.85, 0.02], [6.76, 12.45, 9.76], [8.22, 8.15, 1.97], [3.82, 10.96, 10.97], [8.0, 12.44, 7.76], [7.33, 13.3, 11.91], [1.27, 13.53, 9.79], [3.12, 12.28, 9.2], [5.01, 3.99, 12.01], [2.49, 7.56, 5.54], [2.46, 5.3, 5.02], [2.49, 13.32, 5.72], [7.29, 6.81, 4.8], [12.53, 4.05, 12.02]], "Te": [[10.23, 13.41, 4.09], [7.89, 2.46, 3.34], [9.67, 10.25, 2.08], [2.73, 2.92, 12.12], [10.3, 11.46, 7.77], [11.03, 2.12, 0.44], [0.71, 1.63, 4.62], [1.36, 1.04, 8.73], [6.49, 3.55, 14.02], [8.1, 7.94, 6.96], [9.28, 0.0, 12.22], [13.67, 14.38, 1.11], [4.24, 8.1, 7.25], [11.58, 7.71, 7.74], [9.15, 6.14, 3.23], [3.08, 0.38, 1.19], [7.09, 14.25, 0.99], [13.22, 4.08, 7.63], [13.54, 10.35, 9.81], [13.58, 13.24, 6.62], [6.6, 11.43, 5.91], [0.32, 3.53, 0.99], [14.11, 7.94, 13.43], [1.21, 13.48, 12.36], [2.2, 9.11, 11.31], [13.85, 1.92, 12.28], [6.06, 10.07, 10.29], [6.2, 8.61, 3.38], [0.74, 5.98, 10.13], [4.9, 14.0, 8.96], [8.0, 11.35, 13.4], [3.05, 6.26, 14.52], [9.83, 2.56, 9.15], [3.97, 11.24, 0.18], [8.59, 3.85, 12.16], [2.56, 11.16, 7.04], [12.04, 11.68, 13.53], [7.8, 0.2, 7.16], [4.28, 4.42, 3.49], [5.11, 6.39, 11.21], [11.5, 2.11, 4.79], [13.73, 9.52, 5.26], [10.4, 8.2, 11.21], [7.4, 7.67, 14.44], [14.37, 10.75, 1.36], [5.94, 2.85, 9.91], [5.34, 14.63, 12.8], [2.58, 8.78, 3.32], [2.72, 4.24, 7.31], [12.32, 13.93, 10.47], [11.12, 5.94, 0.25], [14.79, 5.43, 4.37], [4.23, 0.33, 5.16]]}}, "density": {"method": "The volume that VASP's r²SCAN+rVV10 gave after the learned potential's quench.", "known_error": "It was about 4% under the measured density in 32 chalcogenide glasses and films.", "g_per_cm3": 4.65}, "thermal_conductivity": {"method": "Calculated by the harmonic theory of Allen and Feldman, in r²SCAN+rVV10 without spin, by our plane-wave PAW DFT code. That relaxed the cell's atoms again at its volume, to 0.003 eV/Å, and found its force constants by perturbation theory, at 300 eV and Γ. They were interpolated to 4×4×4 wavevectors, with the long-ranged forces of the Born charges. A mode's diffusivity sums its couplings to the others by the heat flux, and we gave that sum's delta function a Gaussian's standard deviation of 0.37 meV, which is four spacings of the lower half of the modes. The modes have Bose–Einstein statistics, and the structure is frozen at every temperature. Anharmonicity, the long free paths of sound waves, any electrons' heat and a film's interfaces are left out.", "known_error": "It usually reads low, and it failed its check on changes. For about 35 chalcogenide glasses and films at room temperature, it gave a median of about 0.75 of the measured value, and 0.6 to 1.15 for eight in ten. Most bulk selenides read about 0.7, as did Ge₂Sb₂Te₅, the best-measured film, while one laboratory's films and two Te-rich glasses mostly read high. It followed the changes among bulk Ge–Ga–Se glasses, but among like tellurides it did worse than assuming none. Other temperatures are unchecked, and many such glasses soften or crystallise below 600 K.", "at_300_k_w_per_m_k": 0.13, "along_x_y_and_z_at_300_k_w_per_m_k": [0.151, 0.107, 0.131], "by_temperature_w_per_m_k": {"100 K": 0.119, "150 K": 0.125, "200 K": 0.127, "250 K": 0.129, "300 K": 0.13, "400 K": 0.13, "500 K": 0.131, "600 K": 0.131}}, "dielectric_response": {"method": "Perturbation theory in r²SCAN+rVV10 by our DFT code, on one shifted k-point, with the ions' part from the harmonic modes at Γ. One soft mode can dominate that part in a cell.", "known_error": "These weren't checked against measurements, and defect levels in a quenched cell's gap can inflate them. In 99 chalcogenide cells the electronic constant was a median 6% above that of a method in VASP, and the static one 9%. In this cell, the program warned that the k-points may be too few for this response.", "electronic_dielectric_constant": 10.9, "static_dielectric_constant": 15.8, "mean_born_charges_e": {"Ge": 1.54, "Si": 1.28, "Te": -1.24}}, "run_times": ["r²SCAN+rVV10 relaxation, perturbation theory with a field and Allen–Feldman sums in our DFT code (100 atoms): 1,454 s on 16 vCPUs (AMD EPYC)."]}